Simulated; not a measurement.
{"formula": "RbH2PO2", "space_group": "Pnma", "property": "point defect", "of": {"defect": "Rb vacancy"}, "method": {"name": "r²SCAN supercell at one k-point, searched from several starting structures in PBEsol, corrected for its size, and set against HSE06's band edges", "program": "VASP 6.6.1, with our DFT code for the band edges and the permittivity, and pydefect 0.10.1 for the correction"}, "notes": ["Charges from +1 to −1 were calculated, in a supercell of 48 atoms whose images lie 9.9 Å apart. There, at one mean-value k-point, away from Γ, VASP relaxed six defect structures with PBEsol, and then, with r²SCAN, the best at each charge that the defect held. A relaxation stops, often at its first step in the second functional, once it is predicted to gain under 4 meV more in the first or 8 meV in the second, and that gain is counted. One that runs out of steps may have up to 50 meV left. The size correction (after Kumagai and Oba) uses a static permittivity of 4.4 to 4.8 by axis.", "The remaining notes are on the crystal's structure and ground state.", "The gap in r²SCAN is typically 20 to 30% too narrow, by our tests."], "caution": "Some of these results are doubtful; see the notes after them.", "structure": {"cell": {"a": 7.887, "b": 6.444, "c": 7.528}, "sites": [["Rb", "4c", 0.1293, 0.25, 0.1394], ["H", "4c", -0.0177, 0.25, 0.5547], ["H", "4c", 0.2613, 0.25, 0.5509], ["P", "4c", 0.1232, 0.25, 0.6725], ["O", "8d", 0.1251, 0.0492, 0.7746]], "relaxed_in": "r²SCAN", "starting_structure": "a measured one from the Crystallography Open Database"}, "values": {"stable_charges": null, "transition_levels": null, "formation_energy_with_fermi_level_at_valence_band_top_eV": null, "formation_energy_with_fermi_level_in_mid_gap_eV": null}, "ground_state": {"method": "r²SCAN", "program": "our DFT code", "energy_above_hull_meV_per_atom": 37, "magnetic_order": "none"}, "notes_on_the_results": {"notes": ["The band edges are HSE06's, by our DFT code, 6.8 eV apart. Aligned by the mean electrostatic potential, HSE06's valence-band top lies 0.68 eV below r²SCAN's, and its conduction-band bottom 0.31 eV above r²SCAN's, whose gap is 5.79 eV with the supercell's settings. Unless it is said below, a deep level stays put while those edges move, so its depth changes by that edge's shift.", "The defect's levels aren't settled, since at a charge of +1 the whole cell rearranged. Started from the same rearrangement, the perfect supercell gains nothing that matters in PBEsol, so the rearrangement is the defect's own, and reaches too far for this cell.", "The study goes on without counting those runs of the defect, so none of the numbers below is settled. That leaves no calculated state at a charge of +1, though one there may be stable. It may lie far lower, so any formation energy below may be far too high, and any charge beyond those that were calculated is a guess. As the Fermi level rises through the gap, the defect's charge goes from 0 to −1. (0/−1) lies 2.73 eV above the valence-band top and 4.06 eV below the conduction-band bottom: its hole traps itself on and around one P (one with 2 H and 2 O neighbours). That comes from the closed shell's own orbital, counted from the band edge, which avoids the self-interaction that spreads such a carrier. This level moves with that edge, so HSE06's shift is no part of its depth.", "At a charge of −1, its 6 nearest O (at first 2.86 to 3.04 Å away) move about 0.35 Å outwards, and its 6 nearest H (at first 3.14 to 3.40 Å away) move by up to 0.3 Å inwards. At a charge of 0 the defect has the trapped hole. 39% of its orbital is on one P, with 41% in all on two O and 10% on one H nearby. The P's 2 bonds to H, of 1.41 Å, lengthen by between 0.01 and 0.97 Å, and its 2 bonds to O, of 1.50 Å, lengthen by between 0.01 and 0.05 Å. The P moves 0.66 Å relative to those neighbours. A bond breaks between one H and one P, which part from 1.41 to 2.39 Å. A bond forms between one H and one O, which close from 2.98 to 1.15 Å.", "Formation energy, not settled: 1.50 eV with the Fermi level in mid-gap (2.17 eV at the valence-band top and −1.89 eV at the conduction-band bottom), with a chemical potential, counted from the element at 0 K, of −1.93 eV for Rb, in equilibrium with solid PH₃ from our own calculations, solid Rb₂HPO₃ (structure by analogy), solid RbH₂PO₄ from the Materials Project and solid RbPO₃ from the Materials Project. By these energies the crystal can't form from H₂ and O₂ at 1000 K and 1 bar (−0.71 eV for H and −1.10 eV for O), so, of the growths that its competing phases allow, the one that needs the least of those gases is taken, whether or not it is the best. Where the energy is below zero, the defect would form until it had moved the Fermi level. These energies put the crystal 37 meV per atom above its competing phases of other formulas, so it is taken as level with them, which narrows the chemical potentials' range or fixes them.", "At a charge of 0 the defect can capture an electron from the conduction-band bottom, which frees 4.06 eV. Its luminescence isn't settled, since its levels aren't, so these numbers are only for information. The atoms then rearrange, by 9.3 amu^½ Å in mass-weighted distance, and give 3.24 eV to phonons, so the emission peaks at 0.81 eV. Of that relaxation, 0.38 eV is the correction for the cell's size, mostly for the ions' polarisation beyond it. The motion and its forces are only those within the cell. An atom moves by 1.5 Å or more, so that distance is too long if a like site lies nearer. By the forces that set off that motion, the phonons' mean energy is 68 meV, and so the Huang–Rhys factor is 48. That makes the band 1.11 eV wide at half its height in the cold, and 1.19 eV at 300 K. The two states' parabolas cross 0.05 eV up, which is the classical barrier to capture without light. Any error in HSE06's gap passes into these energies.", "At a charge of +1 at least one starting structure didn't settle, or rearranged the whole cell, and is left out.", "These further numbers aren't settled. A state at a charge of +1 isn't counted, since the whole cell rearranged. If it is counted, then by r²SCAN's own states, at +1 and −1, without the trapped one, (+1/−1) lies 2.76 eV above the valence-band top."], "on_the_method": {"known_error": "This sort of defect wasn't checked systematically, but donors' levels deeper than 0.1 eV were 0.4 eV from measured ones on average, and anion vacancies' 0.6 eV; formation energies were 0.5 eV off for Schottky and Frenkel pairs, nearly all in halides, and a like calculation of neutral oxygen vacancies was 0.8 eV off."}}, "run_times": {"this_property": ["Our DFT code, r²SCAN single point (24 atoms, 36 k-points): 13 s on 4 vCPUs (Intel Xeon).", "Our DFT code, HSE06 single point with band energies (24 atoms, 3×3×3 k-mesh, bands at 5 k-points): 2.6 min on 16 vCPUs (Intel Xeon).", "Our DFT code, r²SCAN single point with band energies (24 atoms, 54 k-points, bands at 4 k-points): 18 s on 4 vCPUs (Intel Xeon).", "Our DFT code, r²SCAN DFPT Γ-point phonons, permittivity and Born charges with their ground state (24 atoms, 36 k-points, further k-points of its own for the field's response): 31 s on 16 vCPUs (AMD EPYC).", "pydefect, finite-size charge corrections, 14 runs: 2 to 3 s each on 4 vCPUs, summing to 34 s.", "Its runs, timed or not, include those on the perfect crystal, and any on an element, but not those behind its hull of competing phases."]}}